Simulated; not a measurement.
{"formula": "CaFe2O2(AsO4)2", "space_group": "C2/m", "property": "altermagnetism and spin splitting", "method": {"name": "r²SCAN+U (U = 2.5 eV on Fe)", "program": "dft", "known_error": "Its classing of a given order agreed with a second analysis for all 137 antiferromagnets in our tests, so it is as sure as the calculated order and structure."}, "notes": ["The remaining notes are on the crystal's structure and ground state.", "In our tests on oxides, the gap in r²SCAN with a U missed measured ones by 0.5 eV on average, and was about as often too wide as too narrow.", "r²SCAN+U can choose the wrong magnetic order, or give one to a crystal that really has none."], "structure": {"cell": {"a": 8.846, "b": 5.886, "c": 7.706, "beta": 113.95}, "sites": [["Ca", "2a", 0, 0, 0], ["Fe", "4f", 0.25, 0.25, 0.5], ["As", "4i", 0.4236, 0, 0.2161], ["O", "4i", 0.1719, 0, 0.5724], ["O", "4i", 0.2721, 0, 0.0043], ["O", "4i", 0.3347, 0, 0.3792], ["O", "8j", 0.0461, 0.2651, 0.2597]], "relaxed_in": "r²SCAN+U (U = 2.5 eV on Fe)", "starting_structure": "a calculated one from the Alexandria database"}, "values": {"is_altermagnet": false, "largest_spin_moment_within_a_sphere_μB": 3.32, "best_other_order_less_best_altermagnet_meV_per_magnetic_atom": -38}, "ground_state": {"method": "r²SCAN+U", "program": "dft", "energy_above_hull_meV_per_atom": 156, "magnetic_order": "antiferromagnetic"}, "notes_on_the_results": {"notes": ["In the calculated order, spins are parallel out to 2.94 Å, and opposed in all of the Fe–Fe pairs at 4.42 Å and in all at 5.31 Å. The real crystal's pattern can be another.", "It isn't an altermagnet, since a translation takes one spin's atoms to the other's, which makes the two spins' bands the same at every k-point. Of the orders that were searched, the best altermagnet lies 38 meV per Fe higher. That compares the best order of each sort on the structure and k-points of the search's rougher runs, and so leaves out what each gains by relaxing.", "The remaining notes are on the crystal's structure and ground state.", "Another structure of this formula, one from the Materials Project in space group Cccm, lies 18 meV per atom below the crystal."]}}